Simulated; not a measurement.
{"formula": "Ba6BiP3", "space_group": "P2_1/m", "property": "relaxed structure and formation energy", "method": {"name": "r²SCAN+rVV10", "program": "dft", "known_error": "On compounds with a large volume per atom in our tests, it missed measured formation enthalpies by 0.06 eV per atom and volumes by 1.7% on average. Its competing phases and elements may have used one too. Put on one zero, their energies agreed within 0.13 meV per atom in nine of ten, but about one magnetic run in fifty ended in another state."}, "notes": ["A learned potential took the relaxation's first steps, and DFT finished it. No distortion of lower symmetry was looked for, except any that an order of spins or orbitals brings, so the crystal may be unstable against one.", "The values with spin–orbit coupling rest on a further run, with no atom moved. All the others leave it out.", "The hull is built from a list of measured and predicted phases of these elements, in the same method. Most of those were relaxed by a learned potential and then loosely by DFT, which in a few left the potential's cell as it was.", "Without spin–orbit coupling, which lowers free atoms of Tl, Pb, Bi and Po, the cohesive energy is too high.", "A label such as Ba1 counts that element's sites, in the structure's order.", "The formation energy is relative to bcc Ba, rhombohedral Bi and black P (measured enthalpies usually start from red P or else from white P, which lies higher).", "Our list of phases has no other structure of this formula, so none was compared.", "Without spin–orbit coupling, the gap in r²SCAN+rVV10 of a compound of Pb, Bi or Po can be far wider than the real one, as it is in PbTe and Bi₂Te₃.", "With spin–orbit coupling a gap in r²SCAN+rVV10 is usually too narrow, so it needn't be nearer the real one than the gap without."], "caution": "Some of these results are doubtful; see the notes after them.", "structure": {"cell": {"a": 12.933, "b": 4.862, "c": 13.396, "beta": 107.54}, "sites": [["Ba", "2e", 0.0304, 0.25, 0.3985], ["Ba", "2e", 0.1053, 0.25, 0.9461], ["Ba", "2e", 0.377, 0.25, 0.5454], ["Ba", "2e", 0.5799, 0.25, 0.9125], ["Ba", "2e", 0.7031, 0.25, 0.2414], ["Ba", "2e", 0.7829, 0.25, 0.7282], ["Bi", "2e", 0.4377, 0.25, 0.2985], ["P", "2e", 0.0415, 0.25, 0.1688], ["P", "2e", 0.3374, 0.25, 0.911], ["P", "2e", 0.8169, 0.25, 0.4945]], "relaxed_in": "r²SCAN+rVV10", "before_relaxation": {"source": "a calculated one from the Alexandria database", "space_group": "P2_1/m", "cell": {"a": 13.144, "b": 4.897, "c": 13.543, "beta": 107.74}, "sites": [["Ba", "2e", 0.0322, 0.25, 0.3978], ["Ba", "2e", 0.1041, 0.25, 0.9441], ["Ba", "2e", 0.3767, 0.25, 0.544], ["Ba", "2e", 0.5781, 0.25, 0.9133], ["Ba", "2e", 0.7016, 0.25, 0.2416], ["Ba", "2e", 0.783, 0.25, 0.7284], ["Bi", "2e", 0.4385, 0.25, 0.2985], ["P", "2e", 0.0443, 0.25, 0.1683], ["P", "2e", 0.3366, 0.25, 0.9112], ["P", "2e", 0.8173, 0.25, 0.4945]]}}, "values": {"formation_energy_eV_per_atom": -1.222, "energy_above_hull_meV_per_atom": 18, "cohesive_energy_eV_per_atom": 3.88, "band_gap_eV": 0.69, "gap_is_direct": true, "least_direct_gap_eV": 0.69, "density_g_per_cm3": 4.66, "volume_Å3_per_atom": 40.15, "magnetic_order": "none", "formation_energy_with_spin_orbit_eV_per_atom": -1.219, "band_gap_with_spin_orbit_eV": 0.53, "least_direct_gap_with_spin_orbit_eV": 0.53, "dimensions_of_bonding": 3, "is_polar": false, "nearest_neighbours_Å": {"Ba–P": 3.12, "Ba–Bi": 3.61}, "neighbours": {"Ba1 and Ba2": "4 P at 3.12 to 3.38 Å [BaP₄, with angles of 99 to 131°]", "Ba3": "2 P at 3.42 Å and 3 Bi (2 at 3.61 and 1 at 3.62 Å)", "Ba4": "3 P (1 at 3.13 and 2 at 3.33 Å) and 2 Bi at 3.68 Å [BaP₃, with angles of 94 and 96°]", "Ba5": "3 P (2 at 3.12 and 1 at 3.26 Å) and 1 Bi at 3.73 Å [BaP₃Bi, with angles of 87, 99, 103 and 128°]", "Ba6": "3 P (1 at 3.29 and 2 at 3.33 Å) and 2 Bi at 3.68 Å [BaP₃, with angles of 94 and 97°]", "Bi": "8 Ba at 3.61 to 3.73 Å", "P1": "6 Ba (1 at 3.12, 2 at 3.18 and 3 at 3.33 Å) [PBa₆ octahedron, angles 80 to 106°]", "P2": "6 Ba at 3.12 to 3.33 Å [PBa₆ octahedron, angles 81 to 103°]", "P3": "7 Ba at 3.19 to 3.42 Å"}, "shortest_distances_of_other_pairs_Å": {"Ba–Ba": 3.9}, "lowest_mixture_of_other_formulas": [{"formula": "Ba3P2", "space_group": "I-42d", "share_of_atoms": 0.5, "formation_energy_eV_per_atom": -1.259, "structure_is_from": "the Materials Project"}, {"formula": "Ba3BiP", "space_group": "Pnma", "share_of_atoms": 0.5, "formation_energy_eV_per_atom": -1.223, "structure_is_by_analogy": true}], "energy_above_that_mixture_meV_per_atom": 18}, "notes_on_the_results": {"notes": ["With a gap as narrow as this crystal's, r²SCAN+rVV10 can put the wrong valley lowest, as it does in Ge.", "Through its 2 to 4 P, each Ba shares edges with 1 to 5 Ba, and corners with 9 to 14 Ba (Ba–P–Ba 76 to 173°). That count leaves out Bi.", "The relaxed crystal is itself among the listed phases, one from Alexandria.", "No moments survive from a start with parallel spins.", "The band gap is direct, at Γ.", "Spin–orbit coupling changes the gap by at most a third, and on average narrows the direct gaps by under a third of the least one, so the bands are taken not to be inverted by it."]}, "run_times": {"relaxation_and_ground_state": ["The learned potential PET-MAD, first guess at the structure, which DFT may not use (20 atoms): 16 s on 4 vCPUs (AMD EPYC).", "r²SCAN+rVV10 single point (20 atoms, 16 k-points, spin-polarised): 13 s on 16 vCPUs (AMD EPYC).", "r²SCAN+rVV10 single point (20 atoms, 18 k-points): 21 s on 4 vCPUs (AMD EPYC).", "r²SCAN+rVV10 relaxation, 2 runs (20 atoms): 15 s (48 k-points, 2 steps) and 24 s (24 k-points, 6 steps) on 16 vCPUs (AMD EPYC).", "r²SCAN+rVV10 single point with band energies, 2 runs (20 atoms, 36 k-points): 12 s (bands at 5 k-points) and 27 s (bands at 71 k-points) on 16 vCPUs (AMD EPYC).", "r²SCAN+rVV10+SOC single point with band energies, 2 runs (20 atoms, 18 k-points): 31 s (bands at 13 k-points) and 47 s (with a search for the band edges over many further k-points) on 16 vCPUs (AMD EPYC).", "Together these used 48 vCPU-minutes."]}}